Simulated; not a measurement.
{"formula": "AuSn4", "space_group": "Ccce", "property": "phonon-limited electrical resistivity", "method": {"name": "Harmonic phonons and their coupling to the electrons by linear response in PBEsol, with spin–orbit coupling, and then the Boltzmann equation, whose result our own script scales to the converged plasma energy", "program": "dft", "known_error": "In our tests on 16 heavy metals it gave 0.6 to 1.3 times the measured resistivities, and typically 0.85 times."}, "notes": ["The mesh of phonons stands for a supercell 11 Å wide. The electrons' smearing of 0.4 eV, with which the phonons were calculated, can hide a weak charge-density wave. For the sums over the Fermi surface, the phonons and their coupling were interpolated onto a much denser mesh.", "The resistivity that is given without an axis is the inverse of the conductivity's mean over directions, the mean free path is a mean too, and the plasma energy a root mean square.", "In our tests on 19 superconductors, which were without spin–orbit coupling, λ in PBEsol missed the value inferred from experiment by a factor of 1.4 on average.", "It's in PBEsol since the DFT code's linear response in r²SCAN doesn't take spin–orbit coupling.", "The remaining notes are on the crystal's structure and ground state.", "r²SCAN puts grey tin, the reference for Sn, about 0.1 eV per atom too far below white tin, the metal (against the real difference in Mehl et al., arXiv:2010.07168). So a metal's formation energy can be about 0.1 eV too high for each Sn atom, as our fit to measured intermetallics also finds, with a wide scatter. That changes its energy above the hull only where elemental Sn is a competing phase."], "caution": "Some of these results are doubtful; see the notes after them.", "values": {"resistivity_300K_microohm_cm": 31, "resistivity_by_axis_300K_microohm_cm": {"a": 28, "b": 33, "c": 32}, "resistivity_rise_300K_percent_per_K": 0.34, "resistivity_77K_microohm_cm": 6.9, "resistivity_of_8nm_wire_along_best_of_three_axes_300K_microohm_cm": 43, "current_weighted_mean_free_path_300K_nm": 5.4, "drude_lifetime_300K_fs": 5.8, "electronic_thermal_conductivity_by_wiedemann_franz_300K_W_per_m_K": 24, "plasma_energy_eV": 5.2, "plasma_energy_by_axis_eV": {"a": 5.4, "b": 5.1, "c": 5.1}, "root_mean_square_fermi_speed_1e6_m_per_s": 0.76, "states_of_both_spins_at_fermi_level_per_eV_per_atom": 0.44, "electron_phonon_coupling_lambda": 0.71, "transport_electron_phonon_coupling": 0.7, "phonon_energy_below_which_half_of_the_transport_coupling_lies_meV": 6.7, "phonon_energy_below_which_half_of_the_resistivity_at_77K_lies_meV": 6.2}, "structure": {"origin_choice": 2, "cell": {"a": 6.577, "b": 11.853, "c": 6.538}, "sites": [["Au", "4a", 0, 0.25, 0.25], ["Sn", "16i", 0.1647, 0.1194, 0.5852]], "relaxed_in": "r²SCAN", "starting_structure": "a measured one from the Crystallography Open Database"}, "ground_state": {"method": "r²SCAN", "program": "dft", "energy_above_hull_meV_per_atom": 85, "magnetic_order": "none"}, "notes_on_the_results": {"notes": ["The values aren't for the structure given, but for the one to which it relaxes again in PBEsol without spin–orbit coupling, where its volume is 2.3% smaller.", "In μΩ cm, the resistivity is 1207 times the transport coupling, λ_tr, over the square of the plasma energy in eV, times 0.99 for how fully 300 K excites the phonons, and times 1.01 for the rest: the current favours the states that scatter least, and the bands change within kT of the Fermi level. The rise with temperature and the value at 77 K are by Ziman's formula, which at 77 K lay 10 to 80% above the full Boltzmann equation in our tests.", "The wire is a square one along a, the best of three directions at right angles, whose walls scatter every electron diffusely. Wires in other directions may differ: in our two tests on cubic metals, they gave up to 7% more in NiAl, and about twice as much in ReO₃.", "The mean free path isn't scaled to the converged plasma energy, and its convergence with the mesh for the Fermi surface wasn't checked. With an eighth of the points on the mesh for the Fermi surface, the resistivity comes out 6% lower, and changes by up to 6% along single directions, and the wire's differs by 14%. That is usually mostly the coarser mesh's own error, and no error bar. The full mesh's density of states is within 3% of the converged one. There were 2 runs, in which the phonons' mesh, the k-points and the Fermi surface's mesh stood for supercells of the following widths. The run at 11, 34 and 91 Å gave this result. At 13, 39 and 105 Å, the run lacked the memory. At q = (0, 1, 0), q = (0, 1, 0.5), q = (0.5, 0.5, 0) and q = (0.5, 0.5, 0.5) in the reciprocal axes of the cell that is given, where a distortion would double the primitive cell, the phonons are merely interpolated, so an instability there could be missed. Plainly interpolated, some phonons would be imaginary, and only their correction on a finer mesh of k-points makes them real, so λ is rougher than usual.", "The remaining notes are on the crystal's structure and ground state.", "The crystal's relaxation began in space group Aea2 with 10 atoms in the primitive cell, and ended within 0.03 Å of the higher symmetry of space group Ccce."]}, "run_times": {"this_property": ["PBEsol single point, 2 runs (10 atoms): 11 s (36 k-points) and 15 s (360 k-points) on 4 vCPUs.", "PBEsol relaxation (10 atoms, 144 k-points, 6 steps): 20 s on 4 vCPUs (AMD EPYC).", "PBEsol relaxation (10 atoms, 360 k-points, 4 steps): 24 s on 16 vCPUs (AMD EPYC).", "PBEsol+SOC DFPT electron–phonon coupling with its ground state, Boltzmann resistivity and Eliashberg equations (10 atoms, 162 k-points, 6-point q-mesh, 3,072-point fine k- and q-mesh): 7.7 h on 60 vCPUs (Intel Xeon).", "PBEsol+SOC DFPT electron–phonon coupling with its ground state, Boltzmann resistivity and Eliashberg equations, out of memory (10 atoms, 216 k-points, 8-point q-mesh): 8.2 h on 60 vCPUs (Intel Xeon).", "Together these used 954 vCPU-hours."]}}